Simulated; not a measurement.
{"formula": "BaPbBe2F8", "space_group": "C2/m", "property": "refractive index and optical absorption", "method": {"name": "r²SCAN by independent particles, moved to HSE06's gap, without excitons, local fields, phonons or spin–orbit coupling", "program": "dft", "known_error": "In our tests on 54 crystals with direct gaps over 1.2 eV, it missed the refractive index measured below the gap by 3% on average, while Abbe numbers were about a quarter too high, and absorption near the edge was often only half the measured."}, "notes": ["If p, d or f levels of Pb form a band edge, spin–orbit coupling mixes them, which can shrink the spread between polarisations.", "The onsets share the error of HSE06's gap. In our tests on ten halides of Tl or Pb, HSE06 without spin–orbit coupling missed the measured gap by 0.3 eV on average, either way.", "In our tests on five halides of Tl or Pb, HSE06's gap with the coupling was 0.4 to 1.0 eV narrower than the measured one.", "Coordinates of k are in the reciprocal axes of the conventional cell.", "The remaining notes are on the crystal's structure and ground state.", "Without spin–orbit coupling, the gap in r²SCAN of a halide of Tl or Pb is typically about 10% too narrow.", "With spin–orbit coupling a gap in r²SCAN is usually too narrow, so it needn't be nearer the real one than the gap without."], "caution": "Some of these results are doubtful; see the notes after them.", "values": {"refractive_index_at_long_wavelengths": 1.52, "electronic_permittivity": 2.31, "refractive_index_at_589_nm": 1.53, "refractive_index_at_589_nm_by_polarisation": {"along a": 1.52, "along b": 1.53, "perpendicular to the ab plane": 1.55}, "birefringence_at_long_wavelengths": 0.027, "birefringence_at_589_nm": 0.027, "abbe_number": 61, "onset_of_direct_absorption_at_1_per_μm_eV": 7.07, "onset_above_band_gap_eV": 0.0, "onset_of_direct_absorption_at_10_per_μm_eV": 7.14, "direct_absorption_at_589_nm_per_μm": 0, "efficiency_of_an_ideal_solar_cell_0.5_μm_thick_by_direct_absorption_percent": 0.0}, "structure": {"cell": {"a": 7.753, "b": 5.324, "c": 8.622, "beta": 91.98}, "sites": [["Ba", "2a", 0, 0, 0], ["Pb", "2c", 0, 0, 0.5], ["Be", "4i", 0.4152, 0, 0.7416], ["F", "4i", 0.3095, 0, 0.5862], ["F", "4i", 0.3239, 0, 0.9007], ["F", "8j", 0.0281, 0.2605, 0.7418]], "relaxed_in": "r²SCAN", "starting_structure": "a calculated one from the Alexandria database"}, "ground_state": {"method": "r²SCAN", "program": "dft", "energy_above_hull_meV_per_atom": 59, "magnetic_order": "none"}, "notes_on_the_results": {"notes": ["Every transition is moved up by 0.97 eV, which makes the least direct gap 7.07 eV, as in HSE06. That is also its band gap.", "The transition across r²SCAN's least direct gap, at the zone-boundary point k = (0.5, 0.5, −0.5), is allowed: its Kane energy 2|p|²/m is 1.70 eV, as a mean over polarisations.", "Some polarisation reaches 1 per μm at 7.07 eV, and at 7.25 eV all of them do, a spread of 0.18 eV. The first polarisation lies along b and the last at 15° from c, 90° apart.", "Up to 14 eV, the mean ε₂, smoothed by 0.1 eV, has 5 peaks, of which the lowest in energy and the most prominent are 2.3 at 7.4 eV, 3.4 at 9.8 eV, 1.6 at 11.0 eV and 2.2 at 13.1 eV.", "Spin–orbit coupling, which is left out, narrows the least direct gap by 0.61 eV, and may move the onsets by as much."]}, "run_times": {"this_property": ["HSE06 single point (12 atoms, 32 k-points): 7 s on 16 vCPUs (Intel Xeon).", "r²SCAN single point with independent-particle optics (12 atoms, 96 k-points, 24-point k-mesh for the optics, 88 bands, k·p interpolation between the k-points): 58 s on 4 vCPUs (Intel Xeon).", "r²SCAN single point with independent-particle optics (12 atoms, 96 k-points, 1 k-point for the optics, 31 empty bands): 20 s on 4 vCPUs (Intel Xeon).", "Together these used 7.1 vCPU-minutes."]}}